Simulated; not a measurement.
{"formula": "PbZr(PO4)2", "space_group": "C2/m", "property": "effective masses", "method": {"name": "r²SCAN without spin–orbit coupling or phonons, as the bare bands' conductivity masses, averaged over each edge's carriers at 300 K", "program": "The DFT code and BoltzTraP2 26.3.1", "known_error": "Without spin–orbit coupling, masses in compounds of Tl, Pb, Bi, Po or At can be far off, and in our tests on two lead chalcogenides were about four times the measured ones or more."}, "notes": ["A carrier's mass is the harmonic mean over directions.", "The distance to the next band is the least at one k-point, among the states within 0.1 eV of the edge.", "Spin–orbit coupling on its heavy atoms can change the masses markedly.", "Coordinates of k are in the reciprocal axes of the conventional cell.", "The remaining notes are on the crystal's structure and ground state.", "The gap in r²SCAN is typically 20 to 30% too narrow, by our tests.", "With spin–orbit coupling a gap in r²SCAN is usually too narrow, so it needn't be nearer the real one than the gap without."], "structure": {"cell": {"a": 8.405, "b": 5.359, "c": 7.577, "beta": 91.63}, "sites": [["Pb", "2a", 0, 0, 0], ["Zr", "2c", 0, 0, 0.5], ["P", "4i", 0.3603, 0, 0.7295], ["O", "4i", 0.2324, 0, 0.5807], ["O", "4i", 0.2968, 0, 0.9133], ["O", "8j", 0.0348, 0.2646, 0.299]], "relaxed_in": "r²SCAN", "starting_structure": "a calculated one, made by putting other elements into a structure from the Materials Project or the Crystallography Open Database and relaxing it with the learned potential PET-OMat"}, "values": {"electron_mass_mₑ": 2.4, "electron_masses_by_direction_mₑ": {"along b": 1.2, "at 2° from c": 2.6, "at 2° from the normal to the bc plane": 24}, "electron_density_of_states_mass_mₑ": 3.4, "effective_density_of_conduction_states_at_300_K_per_cm3": 1.6e+20, "conduction_bottom_at": "zone-boundary point k = (1, 0, −0.5)", "distance_to_the_next_conduction_band_eV": 0.29, "hole_mass_mₑ": 2.9, "hole_masses_by_direction_mₑ": {"at 11° from [10−1]": 1.8, "along b": 3.3, "at 5° from [101]": 5.0}, "hole_density_of_states_mass_mₑ": 5.2, "effective_density_of_valence_states_at_300_K_per_cm3": 3e+20, "valence_top_at": "zone-boundary point k = (0.5, 0.5, −0.5)", "distance_to_the_next_valence_band_eV": 0.0}, "ground_state": {"method": "r²SCAN", "program": "dft", "energy_above_hull_meV_per_atom": 19, "magnetic_order": "none"}, "notes_on_the_results": {"notes": ["The remaining notes are on the crystal's structure and ground state.", "Another structure of this formula, one built by analogy with a form of PbSnP₂O₈, in space group P2_1/c, lies 19 meV per atom below the crystal."]}, "run_times": {"this_property": ["r²SCAN single point with band energies, 5 runs (12 atoms, 48 k-points): from 3 s (bands at 101 k-points) to 16 s (bands at 320 k-points) on 16 vCPUs, summing to 35 s.", "BoltzTraP2, band interpolation and Boltzmann transport (12 atoms, 6 bands, 608 irreducible k-points): 10 s on 4 vCPUs (Intel Xeon).", "Together these used 10 vCPU-minutes."]}}